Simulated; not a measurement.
{"formula": "Na3Ce2InS6", "space_group": "C2/m", "property": "magnetic ground state among collinear orders", "method": {"name": "r²SCAN", "program": "dft", "known_error": "On compounds of Ce, Yb and the actinides in our tests, it told rightly whether a magnet has a net moment or is an antiferromagnet in 29 of 41, and gave moments to 30 of 43 that have no magnetic order. Its competing phases and elements may have used any of our builds. Put on one zero, their energies agreed within 0.13 meV per atom in nine of ten, but about one magnetic run in fifty ended in another state."}, "notes": ["The moments are spins alone, and a site's is that within a sphere whose radius is about 0.4 of its atom's shortest bond.", "r²SCAN leaves the 4f electron of trivalent Ce at the Fermi level, which can make an insulator a metal. A partly filled 4f shell has several states in r²SCAN, and a calculation can end in one that is up to 0.1 eV per atom above the lowest.", "Beside the open 4f shell of trivalent Ce, Eu or Yb, the gap in r²SCAN usually opens at the 4f levels, and was 4 to 8 times too narrow in our tests on five oxides.", "The moment on Ce is the spin alone, without the orbital moment, which opposes the spin and is usually larger."], "caution": "Some of these results are doubtful; see the notes after them.", "structure": {"cell": {"a": 7.004, "b": 12.147, "c": 7.075, "beta": 109.26}, "sites": [["Na", "2a", 0, 0, 0], ["Na", "4g", 0, 0.3359, 0], ["Ce", "4h", 0, 0.1671, 0.5], ["In", "2d", 0, 0.5, 0.5], ["S", "4i", 0.2614, 0, 0.7287], ["S", "8j", 0.2359, 0.342, 0.7334]], "relaxed_in": "r²SCAN", "starting_structure": "a calculated one from the Alexandria database"}, "values": {"magnetic_order": "antiferromagnetic", "kind_of_order_is_decided_in_this_method": false, "net_moment_μB_per_formula_unit": 0.0, "site_moments_μB": {"Ce": [1.0, -1.0]}, "list_of_orders_from_another_structure_or_filling": null}, "ground_state": {"method": "r²SCAN", "program": "dft", "energy_above_hull_meV_per_atom": 36}, "notes_on_the_results": {"notes": ["The magnetic order is undecided, since the lowest states are too close to rank with confidence. One of them has a net moment of 2.0 μB per formula unit, and the values are for another. Spins are opposed in all of the Ce–Ce pairs at 4.04 Å and in all at 4.06 Å. The spins form alternating (010) layers, 2.0 to 4.1 Å apart.", "This is the lowest state found from 15 collinear starts. The comparison of the orders puts this state 0.2 meV per Ce below parallel spins. The order that is lowest in rougher runs has no final run to set against this one, so the pattern of the opposed spins is in doubt. The gap depends on the order: in r²SCAN and on the same k-points, another state, with a net moment of 2.0 μB per formula unit, has a gap that is 0.11 eV narrower.", "Parallel spins gain 69 meV per Ce in a state that another run of the search reached, and that their final run lacks. The comparison of the orders is with that run. So the difference isn't counted as a coupling of the spins, and parallel ones may lie lower still. Much of that gain may come from another filling of the f orbitals."]}}